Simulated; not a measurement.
{"material": "amorphous SiO₂/largely crystalline HfO₂ with an oxide layer of 50% Ba and 50% Th", "family": "dipole layers between amorphous silica and largely crystalline hafnia", "design": {"dopant": "Ba", "codopant": "Th", "share": 50}, "added_cations_1e14_per_cm2": {"Ba": 3.63, "Th": 3.63}, "method": "Learned potentials made this structure. NEP89 quenched the two films, and PET-MAD relaxed them, and then, with every mass set to 25 u, melted the middle of the stack at 5000 K, held it at 3200 K for 4.5 ps, cooled it to 1400 K in 9 ps and then to 100 K, and relaxed it. r²SCAN at 500 eV (PAW, Γ point, dipole correction) then relaxed it for up to 12 steps, towards 0.12 eV/Å. Atoms tagged 0 stayed where the potentials put them, and those tagged 2 moved as one body. The undoped stacks' and crystalline oxides' values were calculated beforehand in the DFT code, with the same PAW files. A threshold shift is the vacuum step of a blank, which is the same stack with a layer of HfO₂, less this stack's.", "check_against_measurements": "This method missed its check: for six elements, differences between mean shifts were 0.32 V off, where 0.25 was allowed and predicting no change gives 0.44. That supports a large change's direction, and not its size. The other quantities are unchecked. No measured shift was compared for Ba. No measured shift was compared for Th.", "limits": "There is no silicon channel, gate metal or fixed charge, and the layer was put at the interface by hand. The potentials have no explicit long-range electrostatics. PET-MAD's energies favour large dipoles more than r²SCAN's do, so it probably exaggerates differences between layers. The slab's free faces can set its gap. The melt's height is fixed by an assumed volume for each oxide, which the added thickness mostly repeats.", "note": "This is one small glass. Its step scatters from glass to glass by 0.6 to 1.2 V, depending on the layer, so only the mean of many is a prediction. A state's shares are as the DFT code divides it among the atoms, and another division would give other shares.", "zero_of_the_shifts": "The blank only adds HfO₂ to HfO₂, which should shift nothing, yet its vacuum step lies 0.26 ± 0.05 V from that of the stack with no layer, for an unknown cause. So the zero of these shifts is unsure by about that much, and those from the blank were mostly more negative than the measured ones.", "threshold_shift_of_all_cells_V": {"mean": -1.018, "standard_error": 0.074, "cells": 128, "mean_from_the_stack_with_no_layer": -0.753}, "r2SCAN": {"vacuum_step_hafnia_less_silica_eV": 0.036, "slab_gap_eV": 4.005, "highest_filled_state_shares": {"O": 0.91, "Si": 0.0, "Hf": 0.03, "Ba": 0.01, "Th": 0.05}, "lowest_empty_state_shares": {"O": 0.65, "Si": 0.17, "Hf": 0.03, "Ba": 0.12, "Th": 0.02}, "threshold_shift_V": -1.556, "largest_force_left_eV_per_angstrom": 0.099, "dopants": {"Ba": {"effective_coordination_number": 4.62, "oxygen_bond_angstrom": 2.658, "share_of_its_oxygens_on_Si": 0.53, "share_of_its_oxygens_on_Hf": 0.33}, "Th": {"effective_coordination_number": 6.58, "oxygen_bond_angstrom": 2.381, "share_of_its_oxygens_on_Si": 0.14, "share_of_its_oxygens_on_Hf": 0.71}}, "Si_O_Si_bridges": 45, "oxygens_on_one_Si": 6, "O_O_bonds": 0}, "structure_from_the_learned_potentials": {"cell_angstrom": [10.5, 10.5, 30.0], "elements": "O Si O Si O O O Si O O Si Si O O Si Si O Si O Si O O O O O O Si O O Si Si O Si O O O O O O O O O Si O Si Si Si Si O O O O O O O O Si Si O O O O Si Si O O Si O O O O Si O O Hf O Hf O O O O O O O Hf Hf O Hf O O O O O O O O O O O Hf O Hf O O O Hf Hf O Hf O Hf O O O O Hf O O O O O Hf Hf Hf O Hf O Hf O O O O O Hf Hf O Hf Hf Hf O Hf O Hf O O Ba O Ba Ba O O O O Th O Ba O Th Th O O O Th O", "tags": "10011010111001110001011000111001110010000001100101111000100010110011111012112111111111122212211122222221211122212221212122211111222121122221112211111111111111111111", "positions_angstrom": [[6.825, 10.218, 10.847], [8.084, 5.656, 6.671], [2.458, 1.23, 7.868], [2.627, 0.56, 11.738], [4.045, 6.175, 10.042], [4.621, 7.228, 5.576], [2.288, 3.058, 9.939], [8.967, 0.831, 7.256], [3.734, 6.835, 12.727], [6.113, 7.831, 10.504], [1.923, 3.348, 11.466], [7.81, 8.662, 6.873], [7.625, 8.585, 8.506], [8.436, 6.692, 10.674], [3.092, 6.304, 11.385], [6.552, 9.134, 9.612], [8.011, 5.58, 8.3], [2.859, 3.557, 5.838], [8.404, 7.239, 6.344], [7.192, 7.179, 11.55], [5.014, 1.647, 7.314], [0.39, 3.314, 11.953], [7.742, 2.225, 14.367], [6.356, 9.006, 6.241], [0.539, 3.223, 8.036], [4.599, 8.04, 8.04], [5.681, 0.886, 11.061], [9.295, 4.355, 10.232], [6.678, 6.036, 12.584], [5.016, 5.669, 5.99], [3.93, 6.607, 8.466], [8.42, 2.395, 11.74], [1.24, 7.382, 9.301], [2.628, 4.747, 11.845], [9.648, 1.973, 6.307], [4.716, 5.544, 7.568], [1.354, 0.512, 10.651], [10.43, 6.488, 9.024], [6.643, 5.344, 5.906], [5.637, 10.237, 8.83], [2.336, 6.854, 8.224], [2.965, 3.714, 7.45], [6.07, 1.26, 8.461], [8.861, 4.657, 12.932], [7.667, 5.392, 13.798], [10.417, 3.417, 6.517], [4.815, 8.59, 6.51], [9.102, 9.279, 12.406], [9.85, 0.458, 8.55], [9.6, 9.629, 10.874], [10.229, 8.699, 13.353], [2.646, 2.154, 12.306], [1.766, 7.08, 10.817], [3.967, 4.629, 5.243], [7.546, 1.38, 7.814], [0.984, 8.976, 9.115], [7.716, 1.56, 12.949], [3.644, 0.997, 6.725], [3.87, 9.921, 6.295], [9.304, 4.615, 6.286], [6.106, 1.43, 12.537], [1.226, 3.705, 5.535], [9.059, 5.783, 9.51], [9.333, 3.72, 11.708], [8.76, 9.914, 6.468], [3.258, 1.998, 5.479], [0.171, 10.203, 9.787], [8.357, 6.418, 14.793], [5.881, 2.017, 9.892], [7.749, 8.369, 12.478], [4.14, 0.371, 11.102], [2.073, 2.758, 8.402], [9.145, 1.196, 16.509], [3.279, 9.152, 22.935], [0.002, 2.445, 17.402], [8.44, 7.834, 21.185], [1.526, 8.038, 23.22], [3.573, 2.661, 18.844], [5.19, 0.088, 20.255], [6.851, 2.545, 19.081], [8.821, 5.903, 19.455], [1.552, 7.909, 21.167], [5.037, 2.574, 21.064], [3.999, 10.226, 16.242], [1.511, 9.439, 18.688], [1.848, 3.98, 19.461], [10.303, 8.519, 19.259], [10.277, 0.125, 24.323], [8.526, 4.222, 24.749], [5.025, 4.222, 24.757], [2.991, 7.999, 18.843], [8.528, 1.416, 24.698], [1.529, 9.476, 24.747], [6.044, 4.3, 17.45], [1.584, 1.802, 16.215], [4.697, 2.476, 15.879], [10.276, 9.152, 22.934], [8.525, 9.474, 24.749], [5.026, 6.665, 24.699], [3.278, 5.372, 24.325], [10.274, 1.375, 22.738], [3.279, 0.121, 24.326], [1.524, 6.666, 24.692], [3.181, 0.215, 18.623], [1.523, 1.418, 24.696], [10.206, 7.04, 20.558], [3.377, 1.477, 16.937], [0.873, 9.268, 16.842], [6.777, 0.123, 24.325], [3.279, 3.902, 22.934], [8.525, 2.786, 23.223], [8.529, 2.649, 21.141], [6.773, 3.903, 22.936], [3.278, 1.375, 22.743], [5.027, 9.473, 24.752], [8.434, 3.926, 19.506], [6.771, 6.626, 22.743], [8.73, 7.929, 16.785], [6.774, 9.154, 22.933], [1.723, 2.607, 21.025], [10.276, 6.624, 22.739], [8.525, 8.038, 23.223], [6.775, 5.371, 24.327], [10.389, 1.269, 20.587], [4.984, 7.706, 21.073], [6.77, 6.865, 20.447], [5.493, 6.261, 18.889], [3.172, 6.882, 20.53], [1.529, 4.224, 24.749], [3.278, 6.625, 22.742], [5.03, 1.416, 24.701], [3.56, 4.957, 20.094], [8.528, 6.663, 24.693], [3.419, 1.207, 20.492], [5.267, 4.145, 19.302], [10.278, 3.9, 22.934], [5.027, 8.035, 23.224], [1.528, 2.786, 23.222], [10.278, 5.372, 24.322], [8.79, 3.692, 17.457], [6.784, 1.244, 20.644], [6.779, 4.791, 20.47], [5.026, 2.785, 23.226], [6.775, 1.377, 22.741], [1.348, 3.999, 17.576], [0.485, 0.358, 14.51], [8.584, 0.195, 13.069], [0.19, 7.191, 15.394], [4.605, 8.918, 14.026], [6.654, 4.594, 14.774], [0.227, 0.755, 18.577], [7.041, 8.239, 18.848], [6.629, 0.212, 17.466], [5.023, 9.131, 18.072], [2.492, 10.124, 12.995], [4.374, 4.142, 13.943], [10.336, 3.053, 19.45], [7.0, 2.395, 16.479], [7.089, 6.398, 16.927], [8.557, 0.288, 20.174], [1.152, 5.703, 20.066], [5.53, 7.743, 16.26], [8.731, 9.756, 17.951], [1.583, 0.108, 20.617]]}, "structure_after_r2SCAN": {"cell_angstrom": [10.5, 10.5, 30.0], "elements": "O Si O Si O O O Si O O Si Si O O Si Si O Si O Si O O O O O O Si O O Si Si O Si O O O O O O O O O Si O Si Si Si Si O O O O O O O O Si Si O O O O Si Si O O Si O O O O Si O O Hf O Hf O O O O O O O Hf Hf O Hf O O O O O O O O O O O Hf O Hf O O O Hf Hf O Hf O Hf O O O O Hf O O O O O Hf Hf Hf O Hf O Hf O O O O O Hf Hf O Hf Hf Hf O Hf O Hf O O Ba O Ba Ba O O O O Th O Ba O Th Th O O O Th O", "tags": "10011010111001110001011000111001110010000001100101111000100010110011111012112111111111122212211122222221211122212221212122211111222121122221112211111111111111111111", "positions_angstrom": [[6.929, 10.33, 10.778], [8.084, 5.656, 6.671], [2.458, 1.23, 7.868], [2.669, 0.618, 11.686], [4.078, 6.2, 10.032], [4.621, 7.228, 5.576], [2.311, 3.156, 9.908], [8.967, 0.831, 7.256], [3.861, 6.936, 12.671], [6.151, 7.949, 10.581], [1.981, 3.423, 11.455], [7.81, 8.662, 6.873], [7.625, 8.585, 8.506], [8.476, 6.853, 10.619], [3.137, 6.38, 11.386], [6.599, 9.189, 9.624], [8.011, 5.58, 8.3], [2.859, 3.557, 5.838], [8.404, 7.239, 6.344], [7.309, 7.362, 11.583], [5.014, 1.647, 7.314], [0.443, 3.345, 11.927], [7.516, 2.504, 14.303], [6.356, 9.006, 6.241], [0.539, 3.223, 8.036], [4.599, 8.04, 8.04], [5.717, 0.921, 11.029], [9.294, 4.452, 10.278], [6.886, 6.204, 12.627], [5.016, 5.669, 5.99], [3.93, 6.607, 8.466], [8.399, 2.572, 11.776], [1.241, 7.387, 9.305], [2.663, 4.828, 11.843], [9.648, 1.973, 6.307], [4.716, 5.544, 7.568], [1.45, 0.579, 10.545], [10.43, 6.488, 9.024], [6.643, 5.344, 5.906], [5.637, 10.237, 8.83], [2.336, 6.854, 8.224], [2.965, 3.714, 7.45], [6.07, 1.26, 8.461], [9.063, 4.819, 12.986], [7.964, 5.696, 13.844], [10.417, 3.417, 6.517], [4.815, 8.59, 6.51], [9.224, 9.498, 12.514], [9.85, 0.458, 8.55], [9.693, 9.787, 10.951], [10.365, 9.014, 13.476], [2.733, 2.211, 12.227], [1.791, 7.119, 10.814], [3.967, 4.629, 5.243], [7.546, 1.38, 7.814], [0.984, 8.976, 9.115], [7.692, 1.719, 12.971], [3.644, 0.997, 6.725], [3.87, 9.921, 6.295], [9.304, 4.615, 6.286], [6.109, 1.466, 12.498], [1.226, 3.705, 5.535], [9.045, 5.845, 9.52], [9.399, 3.832, 11.755], [8.76, 9.914, 6.468], [3.258, 1.998, 5.479], [0.222, 10.244, 9.787], [8.689, 6.78, 14.738], [5.867, 2.06, 9.86], [7.893, 8.548, 12.485], [4.194, 0.362, 11.079], [2.073, 2.758, 8.402], [9.322, 1.98, 16.376], [3.495, 10.079, 22.764], [0.177, 3.256, 17.209], [8.648, 8.699, 21.022], [1.743, 8.965, 23.049], [3.686, 3.491, 18.666], [5.38, 0.979, 20.169], [7.052, 3.395, 18.95], [9.057, 6.739, 19.277], [1.764, 8.818, 20.964], [5.238, 3.49, 20.887], [4.122, 10.923, 16.078], [1.73, 10.255, 18.681], [2.018, 4.846, 19.24], [10.47, 9.359, 19.143], [10.493, 1.052, 24.152], [8.742, 5.15, 24.578], [5.241, 5.149, 24.585], [3.204, 8.812, 18.688], [8.745, 2.344, 24.527], [1.745, 10.404, 24.576], [6.18, 5.114, 17.344], [1.738, 2.584, 16.016], [4.871, 3.161, 15.811], [10.492, 10.08, 22.762], [8.742, 10.402, 24.578], [5.242, 7.592, 24.528], [3.494, 6.299, 24.154], [10.49, 2.302, 22.567], [3.495, 1.049, 24.154], [1.74, 7.594, 24.521], [3.411, 1.005, 18.504], [1.739, 2.345, 24.524], [10.409, 7.876, 20.419], [3.504, 2.184, 16.781], [1.072, 10.003, 16.823], [6.993, 1.05, 24.154], [3.495, 4.83, 22.763], [8.741, 3.714, 23.052], [8.764, 3.541, 20.978], [6.989, 4.831, 22.764], [3.495, 2.303, 22.572], [5.243, 10.4, 24.581], [8.634, 4.771, 19.338], [6.988, 7.553, 22.572], [8.908, 8.682, 16.588], [6.99, 10.081, 22.762], [1.901, 3.526, 20.858], [10.492, 7.552, 22.568], [8.742, 8.965, 23.052], [6.991, 6.299, 24.156], [10.593, 2.167, 20.427], [5.188, 8.598, 20.897], [6.971, 7.728, 20.312], [5.68, 7.124, 18.767], [3.374, 7.718, 20.382], [1.746, 5.152, 24.578], [3.494, 7.553, 22.57], [5.246, 2.343, 24.53], [3.728, 5.804, 19.909], [8.744, 7.591, 24.522], [3.623, 2.102, 20.341], [5.441, 4.995, 19.188], [10.494, 4.828, 22.763], [5.243, 8.963, 23.053], [1.744, 3.714, 23.05], [10.494, 6.3, 24.151], [8.951, 4.522, 17.293], [6.992, 2.088, 20.491], [6.999, 5.664, 20.302], [5.242, 3.712, 23.054], [6.991, 2.305, 22.57], [1.446, 4.912, 17.348], [0.66, 0.768, 14.574], [8.612, 0.402, 13.14], [0.454, 7.628, 15.634], [4.703, 9.327, 13.985], [6.931, 4.997, 14.846], [0.47, 1.598, 18.428], [7.266, 9.047, 18.684], [6.817, 0.985, 17.441], [5.216, 9.885, 17.942], [2.499, 10.225, 12.962], [4.81, 4.359, 13.602], [10.538, 3.902, 19.247], [7.137, 3.112, 16.451], [7.303, 7.107, 16.828], [8.766, 1.172, 19.999], [1.373, 6.581, 19.887], [5.754, 8.471, 16.156], [8.948, 10.511, 17.814], [1.793, 1.008, 20.5]]}, "run_times": ["melt and quench of 2 cells with the learned potential PET-MAD, 64 runs (164 atoms): 2,105 to 6,146 s each on 4 vCPUs (AMD EPYC, Intel Xeon).", "r²SCAN relaxation, 128 runs (164 atoms): 163 to 2,644 s each on 16 vCPUs (AMD EPYC, Intel Xeon).", "HSE06 single point, 4 runs (164 atoms): 470 to 730 s each on 16 vCPUs (AMD EPYC, Intel Xeon)."]}